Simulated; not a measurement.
{"formula": "Cu5Au", "space_group": "P4/mmm", "property": "orbital make-up of the electronic states", "method": {"name": "r²SCAN, with Löwdin's projections of the states", "program": "our DFT code", "known_error": "In our tests on 61 crystals, our DFT code and VASP agreed within 0.05 eV on a centre and 1 point on a share nine times in ten, but another choice of orbitals often changes a share by 10 to 60% of itself, and typically moves a centre by 0.1 eV, or by 0.3 for an early metal's d and 0.7 for a metal's p."}, "notes": ["Our DFT code projects the states on free atoms' orbitals, made orthogonal by Löwdin's method, and our own script averages over energy, so counts and shares are approximate.", "A shell's centre is the mean energy of the middle 80% of its filled states, over all its element's atoms, and its marks are the means around their 10% and 90% points. Its count includes its share of the bonds, so a formally empty shell has one too.", "Energies are from the Fermi level, and states are counted down to −12 eV. A shell may have gaps between its marks, so its centre is a mean and needn't be a level. Weight in a distant band can pull a mark far out, and the centre too.", "Densities of states are of both spins, and are converged to about 5%, except beside narrow peaks and in dips. Those at the Fermi level are averaged over about 0.1 eV, so beside a steep edge they take in its tail.", "These states are calculated without spin–orbit coupling, which would split Au 5d."], "caution": "Some of these results are doubtful; see the notes after them.", "structure": {"cell": {"a": 2.704, "c": 10.299}, "sites": [["Cu", "1a", 0, 0, 0], ["Cu", "2g", 0, 0, 0.3107], ["Cu", "2h", 0.5, 0.5, 0.1546], ["Au", "1d", 0.5, 0.5, 0.5]], "relaxed_in": "r²SCAN", "starting_structure": "a calculated one from the Alexandria database"}, "values": {"filled_shells": {"Cu 3d": {"electrons_per_atom": 9.8, "centre_eV": -2.9, "lower_mark_eV": -4.5, "upper_mark_eV": -1.8}, "Au 5d": {"electrons_per_atom": 9.7, "centre_eV": -5.09, "lower_mark_eV": -7.0, "upper_mark_eV": -2.5}}, "states_at_the_fermi_level_per_eV_per_atom": 0.28, "mean_states_per_eV_per_atom_in_ranges_from_the_fermi_level": {"−1.5 to 0 eV": 0.33, "−0.3 to 0 eV": 0.27, "0 to 0.3 eV": 0.28, "0 to 1.5 eV": 0.27}, "shares_at_the_fermi_level_percent": {"Cu 3d": 29, "Au 5d": 5, "the rest": 66}, "states_at_the_fermi_level_per_eV_per_atom_of_its_element": {"Cu 3d": 0.098, "Au 5d": 0.082}}, "ground_state": {"method": "r²SCAN", "program": "our DFT code", "energy_above_hull_meV_per_atom": 40, "magnetic_order": "none"}, "notes_on_the_results": {"notes": ["Within 1.5 eV of the Fermi level the density of states, per eV and atom and averaged over about 0.1 eV, is highest (0.87) at the lower end of that range. Within 1.5 eV of the Fermi level it is lowest (0.23) at the upper end of that range.", "The rest of the states lies in shells that aren't named, such as most elements' outer s, or in no orbital, as between the atoms. At the Fermi level it is so large that the named shells are a poor description. Most metals' empty p shells aren't projected on, so their neighbours' counts and shares take in part of that weight.", "The remaining notes are on the crystal's structure and ground state.", "Another structure of this formula, one from Alexandria in space group Cmmm, lies 31 meV per atom below the crystal."]}, "run_times": {"this_property": ["Our DFT code, r²SCAN single point with density of states (6 atoms, 676 k-points, 4,032-point k-mesh for the density of states): 75 s on 4 vCPUs (Intel Xeon)."]}}